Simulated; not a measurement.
{"formula": "RbLi3S2", "space_group": "C2/m", "property": "effective masses", "method": {"name": "r²SCAN without spin–orbit coupling or phonons, as the bare bands' conductivity masses, averaged over each edge's carriers at 300 K", "program": "The DFT code and BoltzTraP2 26.3.1", "known_error": "In our tests against HSE06 with spin–orbit coupling, r²SCAN's mean masses were 8% off for the electrons of 12 semiconductors and 13% off for the holes of nine, which were mostly too light."}, "notes": ["A carrier's mass is the harmonic mean over directions.", "The distance to the next band is the least at one k-point, among the states within 0.1 eV of the edge.", "Coordinates of k are in the reciprocal axes of the conventional cell.", "The remaining notes are on the crystal's structure and ground state.", "The gap in r²SCAN is typically 20 to 30% too narrow, by our tests."], "values": {"electron_mass_mₑ": 0.41, "electron_masses_by_direction_mₑ": {"at 12° from c": 0.34, "at 12° from the normal to the bc plane": 0.43, "along b": 0.47}, "electron_density_of_states_mass_mₑ": 0.4, "effective_density_of_conduction_states_at_300_K_per_cm3": 6.3e+18, "conduction_bottom_at": "Γ", "distance_to_the_next_conduction_band_eV": 0.94, "hole_mass_mₑ": 2.0, "hole_masses_by_direction_mₑ": {"at 7° from c": 0.89, "along b": 3.2, "at 7° from the normal to the bc plane": 9.8}, "hole_density_of_states_mass_mₑ": 6.6, "effective_density_of_valence_states_at_300_K_per_cm3": 4.2e+20, "valence_top_at": "near k = (0.4, 0.14, −0.03)", "distance_to_the_next_valence_band_eV": 0.09}, "structure": {"cell": {"a": 15.947, "b": 4.149, "c": 8.259, "beta": 114.63}, "sites": [["Rb", "4i", 0.1307, 0, 0.0456], ["Li", "4i", 0.0602, 0, 0.3915], ["Li", "4i", 0.3122, 0, 0.5442], ["Li", "4i", 0.4, 0, 0.3586], ["S", "4i", 0.1956, 0, 0.657], ["S", "4i", 0.4774, 0, 0.7312]], "relaxed_in": "r²SCAN", "starting_structure": "a calculated one, made by putting other elements into a structure from the Materials Project or the Crystallography Open Database and relaxing it with the learned potential PET-OMat"}, "ground_state": {"method": "r²SCAN", "program": "dft", "energy_above_hull_meV_per_atom": 41, "magnetic_order": "none"}, "notes_on_the_results": {"notes": ["The valence band comes within 0.02 eV of its top at Γ too."]}, "run_times": {"this_property": ["r²SCAN single point with band energies, 2 runs (12 atoms, 48 k-points): 8 s (bands at 1 k-point) and 16 s (bands at 58 k-points) on 4 vCPUs (Intel Xeon).", "r²SCAN single point with band energies, 5 runs (12 atoms, 48 k-points): from 9 s (bands at 266 k-points) to 15 s (bands at 73 k-points) on 16 vCPUs, summing to 56 s.", "BoltzTraP2, band interpolation and Boltzmann transport (12 atoms, 6 bands, 640 irreducible k-points): 24 s on 4 vCPUs (Intel Xeon).", "Together these used 18 vCPU-minutes."]}}